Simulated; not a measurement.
{"what": "the O 1s, Ti 2p and N 1s XPS lines at a defect", "defect": "O in place of N", "place": "3.5 Å inside the electrode from interface 1", "stack": "orthorhombic Hf₀.₅Zr₀.₅O₂ between TiN(111) electrodes", "series": ["XPS lines: O in place of N, in a stack of orthorhombic Hf₀.₅Zr₀.₅O₂ between TiN(111) electrodes, by its depth"], "model": "The clean cell has 356 atoms and an area of 160 Å², with sides of 15.2 and 10.5 Å. It repeats the electrode and the oxide with no vacuum, so it's a shorted capacitor with two interfaces, whose outer planes of metal are 17.9 Å apart. The electrode is 7 atomic planes of rock-salt TiN(111), ending in Ti. It's strained by +1.6% and +1.3% in the plane, to fit the oxide, which has r²SCAN's lattice. The oxide has its exact formula, with no further oxygen for the electrode. Its interior is polarised across the layers, from interface 2 towards interface 1, and its planes of Hf and Zr alternate. From interface 1 to 2, its planes of 12 cations have 12, 24, 24, 24, 24, 24 and 12 O atoms before, between and after them. The learned potential PET-MAD annealed its faces from 2200 K, with springs that kept the electrode whole and the layers from mixing. r²SCAN took the lowest of 3 such stacks, tried 28 local disturbances on it (none of the last round lowered it by over 0.06 eV), and relaxed its atoms and period. It is one model, and a real interface has many structures.", "method": "XPS binding energies by ΔSCF in VASP 6.6.1, with plane waves to 420 eV and PAW potentials, in the meta-GGA r²SCAN, the meta-GGA LAK and the GGA PBEsol, each self-consistent. A binding energy is the total energy with one core electron taken from one atom, less the ground state's, with the atoms held. The valence electrons relax about the hole. The hole is spherical and has no spin, and the other core electrons are frozen, so there are no multiplets, spin–orbit splittings, satellites or widths. The structures were relaxed beforehand in our DFT code's r²SCAN. The runs have the one k-point (¼, ¼, 0), 0.2 eV of Gaussian smearing and no spin. The electron goes to the Fermi level, so the cell stays neutral. The hole's periodic images are removed by this study's own model of a Gaussian charge between grounded plates, with the oxide's calculated optical permittivity. The metal's electrons screen the hole, partly on its own atom, whose gain is counted in the bands within about 1 eV of the Fermi level. Holes are made only in the metal and within about 5.5 Å of it, since in so small a cell a further one and its images can pull the oxide's conduction band down to the Fermi level. The defect has the lowest form that a search found near its site, from starts that were built by rule or proposed by learned potentials. It's named as it was built, and its bonds show what it became. Only a few of the added and near atoms have a hole. Most near ones were picked for a bond to an added atom or for the largest change of their potential in our DFT code, so they aren't typical. The Fermi level sets its charge. Its own images are removed by that model too, with the static permittivity and a charge that is fitted to the far atoms' levels. The PAW files are Hf_sv_GW, N, O, Ti_sv and Zr_sv. Where mixing didn't settle, a run went on by direct minimisation, and any error from FEXCP is that first try's.", "known_errors": "Against measurements, this study's HSE06 values (r²SCAN's at metals) were off on average by 0.32 eV (28.4%) in 55 shifts of atoms at interfaces or defects (with the right sign in 50 of the 51 of 0.3 eV or more), 0.33 eV (12.1%) in 16 shifts between layers (with the right sign in 16 of the 16 of 0.3 eV or more) and 0.42 eV (42% of a typical shift of 1 eV) in 38 lines counted from another element's or from a metal's Fermi level. Our marks are 25% with nine right signs in ten for each of the first two groups, and 0.5 eV for the third. By those, the first misses. Without GeO₂'s values, whose miss led us to change Ge's PAW file, the first group was 0.29 eV (26.6%) off, and the first misses. 49 more measured values have no calculated one. A measured peak's assignment to a bonding is itself often inferred, and some were measured on another shell, as Ga's and Ge's 3d. Of the shifts in the first two groups, O's 12 were 0.50 eV (32.1%) off. As a test of the frozen core, HSE06's shifts between gas molecules were set against all-electron ΔSCF in PySCF: O 1s was, on average over 15 shifts, 0.02 eV (1%) off; Ti 2p was, in one shift, 0.29 eV (7%) too large; N 1s was, on average over 5 shifts, 0.07 eV (2%) off. The oxide's binding energies include this model's interface dipole, and are probably too high: against 18 measurements, such stacks' barriers for electrons in our DFT code's HSE06 were 0.8 eV off on average (25%) with oxidised interfaces and 1.3 eV (42%) with stoichiometric ones, mostly too low. In r²SCAN, in two stacks on Ru, a 4 × 4 mesh of k-points lowered the metal's line by 0.12 to 0.13 eV, which can be most of a metal atom's shift, and six of the oxide's by up to 0.06 eV (6% of a shift of 1 eV). In four stacks, twice the area moved eight of the oxide's lines by −0.07 to +0.12 eV. It raised most those whose hole draws part of an electron into the oxide, as happens where the barrier is low. ", "notes": ["No value is given where the hole and its periodic images pull an empty level of the oxide down to the Fermi level, and so draw electrons from the metal, which sudden photoemission need not do. That is so in r²SCAN, LAK and PBEsol for O173 in the clean stack.", "With spin, our DFT code's r²SCAN gives some of the clean stack's atoms moments of up to 0.3 μB, which these runs lack."], "conventions": "A shift is positive where the binding energy is higher, and counts from a layer's mean line in the clean stack: O 1s from that of the orthorhombic Hf₀.₅Zr₀.₅O₂ and Ti 2p and N 1s from that of the electrode. A mean line is that of the layer's regular inner atoms, with their mean initial state and the mean screening of up to three of them. In the oxide they are those 3 to 5.5 Å from the metal, which screens them more than it would a thick film, and so unevenly that this zero is uncertain by a few tenths of an eV. A shift's initial-state part is that of the core's Kohn–Sham level in the ground state, and its final-state part is the rest, which comes from how the hole is screened. Each binding energy is calculated as a difference from the same line in a gas, and put on an absolute scale by the measured O 1s at 539.9 eV in H₂O (as given in Huang, J. Chem. Theory Comput., 20, 7990, 2024), Ti 2p₃/₂ at 465.4 eV in TiCl₄ (as given in Kahk, Faraday Discuss., 236, 364, 2022) and N 1s at 405.56 eV in NH₃ (as given in Huang, J. Chem. Theory Comput., 20, 7990, 2024). A shift uses no measured value. Bader charges are our DFT code's, in r²SCAN, without the hole. Atoms keep their numbers in the clean stack. A depth counts from the plane that divides two layers, which an interface's own atoms can lie on either side of. Added atoms follow the last. A change is an atom's binding energy with the defect, less its own in the clean stack. Places in Å count from the defect's centre, with z across the layers.", "mean_lines_of_the_clean_stack": [{"line": "Ti 2p", "layer": "electrode", "inner_atoms": 40, "of_which_a_hole_counts_in_the_mean": 1, "shift_eV": "the zero", "Ti 2p₃/₂ binding energy from the Fermi level, eV": {"r²SCAN": 455.11, "LAK": 454.98, "PBEsol": 455.56}, "standard_deviation_of_their_initial_state_shifts_in_PBEsol_eV": 0.06}, {"line": "N 1s", "layer": "electrode", "inner_atoms": 20, "of_which_a_hole_counts_in_the_mean": 1, "shift_eV": "the zero", "N 1s binding energy from the Fermi level, eV": {"r²SCAN": 397.06, "LAK": 396.99, "PBEsol": 397.32}, "standard_deviation_of_their_initial_state_shifts_in_PBEsol_eV": 0.02}, {"line": "O 1s", "layer": "orthorhombic Hf₀.₅Zr₀.₅O₂", "inner_atoms": 48, "of_which_a_hole_counts_in_the_mean": 2, "shift_eV": "the zero", "O 1s binding energy from the Fermi level, eV": {"r²SCAN": 531.57, "LAK": 531.51, "PBEsol": 531.63}, "standard_deviation_of_their_initial_state_shifts_in_PBEsol_eV": 0.22, "part of the line that is screening by the other layers, in the continuum model, eV": -0.34}], "the_same_atoms_in_the_clean_stack": [{"atom": "Ti45", "place": "2.3 Å into the electrode from the electrode's outer plane at interface 2", "bonds_angstrom": {"N24": 2.107, "N66": 2.127, "N23": 2.132, "N27": 2.135, "N62": 2.137, "N65": 2.16}, "bader_charge": 1.81, "Ti 2p shift, eV": {"r²SCAN": 0.02, "LAK": 0.02, "PBEsol": 0.0}, "parts_of_PBEsol's_shift_eV": {"initial_state": -0.05, "final_state": 0.05}, "Ti 2p₃/₂ binding energy from the Fermi level, eV": {"r²SCAN": 455.13, "LAK": 455.01, "PBEsol": 455.57}}, {"atom": "N61", "place": "3.5 Å into the electrode from the electrode's outer plane at interface 1", "bonds_angstrom": {"Ti82": 2.131, "Ti41": 2.135, "Ti99": 2.15, "Ti44": 2.15, "Ti60": 2.162, "Ti83": 2.177}, "bader_charge": -1.81, "N 1s shift, eV": {"r²SCAN": 0.01, "LAK": 0.0, "PBEsol": 0.0}, "parts_of_PBEsol's_shift_eV": {"initial_state": 0.0, "final_state": 0.0}, "N 1s binding energy from the Fermi level, eV": {"r²SCAN": 397.07, "LAK": 396.99, "PBEsol": 397.32}}], "with_the_defect": [{"place": "3.5 Å into the electrode from the electrode's outer plane at interface 1", "new_bonds_angstrom": {"Ti44–O357": 2.24, "Ti45–O357": 2.24, "Ti48–O357": 2.22, "Ti83–O357": 2.22, "Ti86–O357": 2.23, "Ti87–O357": 2.21}, "atoms_with_a_hole": [{"atom": "O357", "which": "added", "place": "3.5 Å into the electrode from the electrode's outer plane at interface 1", "bonds_angstrom": {"Ti87": 2.211, "Ti48": 2.222, "Ti83": 2.222, "Ti86": 2.229, "Ti44": 2.235, "Ti45": 2.238}, "bader_charge": -1.45, "O 1s shift, eV": {"r²SCAN": -0.27, "LAK": -0.21, "PBEsol": -0.26}, "parts_of_PBEsol's_shift_eV": {"initial_state": 0.34, "final_state": -0.6}, "O 1s binding energy from the Fermi level, eV": {"r²SCAN": 531.3, "LAK": 531.3, "PBEsol": 531.37}}, {"atom": "Ti45", "which": "bonded to the added O", "place": "2.3 Å into the electrode from the electrode's outer plane at interface 2", "bonds_angstrom": {"N24": 2.038, "N66": 2.12, "N23": 2.128, "N27": 2.128, "N62": 2.134, "O357": 2.238}, "bader_charge": 1.79, "Ti 2p shift, eV": {"r²SCAN": -0.07, "LAK": -0.07, "PBEsol": -0.07}, "parts_of_PBEsol's_shift_eV": {"initial_state": -0.09, "final_state": 0.02}, "Ti 2p₃/₂ binding energy from the Fermi level, eV": {"r²SCAN": 455.05, "LAK": 454.91, "PBEsol": 455.5}, "change_eV": {"r²SCAN": -0.08, "LAK": -0.1, "PBEsol": -0.07}, "parts_of_PBEsol's_change_eV": {"initial_state": -0.04, "final_state": -0.03}}, {"atom": "N61", "which": "3.0 Å from the defect's centre", "place": "3.5 Å into the electrode from the electrode's outer plane at interface 1", "bonds_angstrom": {"Ti82": 2.128, "Ti41": 2.133, "Ti44": 2.143, "Ti99": 2.155, "Ti83": 2.166, "Ti60": 2.171}, "bader_charge": -1.82, "N 1s shift, eV": {"r²SCAN": 0.06, "LAK": 0.06, "PBEsol": 0.05}, "parts_of_PBEsol's_shift_eV": {"initial_state": 0.04, "final_state": 0.01}, "N 1s binding energy from the Fermi level, eV": {"r²SCAN": 397.12, "LAK": 397.05, "PBEsol": 397.37}, "change_eV": {"r²SCAN": 0.05, "LAK": 0.05, "PBEsol": 0.05}, "parts_of_PBEsol's_change_eV": {"initial_state": 0.04, "final_state": 0.01}}], "near_atoms_angstrom": {"O357": [0.0, 0.0, 0.0], "Ti87": [1.57, 0.9, 1.27], "Ti83": [-1.56, 0.91, 1.3], "Ti48": [1.57, -0.89, -1.29], "Ti86": [0.01, -1.81, 1.3], "Ti44": [-1.57, -0.92, -1.3], "Ti45": [0.0, 1.84, -1.28], "N105": [0.01, 1.73, 2.42], "N23": [-1.5, 0.85, -2.42], "N104": [-1.51, -0.86, 2.42], "N26": [-0.02, -1.75, -2.42], "N108": [1.54, -0.89, 2.41], "N27": [1.52, 0.91, -2.44], "N68": [1.51, -2.62, -0.02], "N61": [-3.02, 0.0, -0.01], "N64": [-1.51, -2.62, 0.0], "N69": [3.03, 0.02, -0.06]}, "PBEsol's initial-state changes of the near atoms' lines, with no hole, eV": {"Ti87 2p": -0.03, "Ti83 2p": 0.01, "Ti48 2p": -0.01, "Ti86 2p": 0.0, "Ti44 2p": -0.03, "Ti45 2p": -0.04, "N105 1s": 0.03, "N23 1s": 0.0, "N104 1s": 0.01, "N26 1s": 0.0, "N108 1s": 0.01, "N27 1s": 0.01, "N68 1s": 0.03, "N61 1s": 0.04, "N64 1s": 0.03, "N69 1s": 0.03}}], "agreement_of_the_functionals_on_the_changes": {"margin": 0.1, "all methods": {"on_each_atom's_sign": {"agree": 0, "disagree": 0, "too_close_to_tell": 2}, "on_each_pair's_order": {"agree": 1, "disagree": 0}}, "LAK against r²SCAN": {"on_each_atom's_sign": {"agree": 0, "disagree": 0, "too_close_to_tell": 2}, "on_each_pair's_order": {"agree": 1, "disagree": 0}, "mean_difference": -0.01, "mean_absolute_difference_as_percent_of_the_mean_size": null, "mean_absolute_difference_in_changes_between_atoms_as_percent_of_their_mean_size": 15.4}, "PBEsol against r²SCAN": {"on_each_atom's_sign": {"agree": 0, "disagree": 0, "too_close_to_tell": 2}, "on_each_pair's_order": {"agree": 1, "disagree": 0}, "mean_difference": 0.005, "mean_absolute_difference_as_percent_of_the_mean_size": null, "mean_absolute_difference_in_changes_between_atoms_as_percent_of_their_mean_size": 7.7}}, "median minutes for one hole on 32 CPUs, with each functional starting from the last one's orbitals": {"PBEsol": 25.1, "r²SCAN": 19.8, "LAK": 29.9}, "run_times": ["single points of the ground state in VASP, in PBEsol, then r²SCAN, then LAK, 2 runs (356 atoms): 4,005 to 5,286 s each on 32 vCPUs (AMD EPYC).", "single points with a core hole in VASP, in PBEsol, then r²SCAN, then LAK, 9 runs (356 atoms): 3,090 to 6,182 s each on 32 vCPUs (AMD EPYC, Intel Xeon)."]}